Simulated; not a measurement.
{"title": "Cl* → Cl(g), at a surface Ga atom on otherwise H-covered GaN(0001)", "sort": "desorption of a radical", "process": "epitaxy on GaN from the vapour, or its doping, pretreatment or contamination", "equation": "Cl* → Cl(g)", "surface": "H-covered GaN(0001): the face that ends in Ga. Three top atoms in four bear H, except at the reacting site. The site is two neighbouring top atoms (Ga and Ga), of which the first bears Cl and the second H. The step takes place at the first of those two atoms. In the equation, * marks a group on the surface.", "series": [{"series": "desorption of a radical, as the reaction changes (crystal: GaN; face: (0001); cover of the other sites: H; other atom's group: H; at a surface Ga atom, with one top atom in four uncovered)", "what_changes": "the reaction", "here": "Cl* → Cl(g)"}, {"series": "desorption of a radical, as the crystal changes (reaction: Cl* → Cl(g); face: (0001); cover of the other sites: H; other atom's group: H)", "what_changes": "the crystal", "here": "GaN, at a surface Ga atom, with one top atom in four uncovered"}, {"series": "desorption of a radical, as the face changes (reaction: Cl* → Cl(g); crystal: GaN; cover of the other sites: H; other atom's group: H)", "what_changes": "the face", "here": "(0001), at a surface Ga atom, with one top atom in four uncovered"}], "method": {"slab": "The slab has 8 atomic layers, and was built at the bulk's r²SCAN+rVV10 lattice constants. Its lowest two layers are held, as is the underside's ending of H on three dangling bonds in four and BF₃ on the fourth. The top's reconstruction and cover were chosen, and weren't tested against others. For this record DFT relaxed all but the 45 held atoms of the slab's 126 (Ga₄₈B₃N₄₈H₁₇ClF₉), in a periodic cell of 11.01 by 11.01 Å at 120° (1.05 nm²) that is 25 Å high.", "dft": "Plane-wave PAW DFT in our DFT code, with a cutoff of 570 eV (around which the plane waves fade out), a 2×2 mesh of k-points shifted from Γ by 0.5 and 0.5 of a step, Gaussian smearing of 0.02 eV and a dipole correction. Each gas is one molecule in a box, at the same cutoff. Structures were converged on r²SCAN+rVV10's own forces, to 0.03 eV/Å unless a doubt says otherwise, by our optimiser, in which a learned potential only chooses the next point. Each energy is then a single point with a search for lower electronic states, magnetic ones included. The values in HSE06-D3(BJ), rev-vdW-DF2, RPBE and ωB97M-V are such single points on r²SCAN+rVV10's structures, and not those methods' own minima or saddles. RPBE has no dispersion term, so can put a state that dispersion binds, as it does a large adsorbed molecule, far too high.", "search": "Where a state's sites or forms were searched, that was done with the potential PET-MAD (PET-MAD-S 1.6, learned from r²SCAN without spin), with D3(BJ) added. DFT relaxed the lowest few, and its lowest is given, passing over any that were seen to have split or swapped atoms. A lower form may exist.", "warnings": "The optimiser's points go through the program's interface for dynamics, which can warn of a trajectory's energy whenever the search jumps to an unrelated structure. A real change of electronic state at a given structure shows against its single point, and is then listed as a doubt."}, "known_errors": ["Too few measurements were found to check this sort of step. Against the measured barrier to methyl's desorption from GaAs(001), whose face and coverage needn't be ours, r²SCAN+rVV10 was 0.37 eV too low (19% of its size). On the same structures the error was 0.26 eV (13%) in HSE06-D3(BJ), 0.36 eV (18%) in rev-vdW-DF2, 0.74 eV (38%) in RPBE.", "On our structures, mostly of non-metals, VASP's single points repeated 133 of r²SCAN+rVV10's barriers to 0.008 eV on average (1% of their mean size), and 159 reaction energies to 0.012 eV (1%). A finer k-mesh moved such values by under 0.01 eV on average (under 1%), and by 0.17 eV at most.", "Energies are electronic ones, extrapolated to no smearing, with no zero-point, thermal or entropy terms and no spin–orbit coupling. They hold for this slab and coverage, and the slab's size wasn't varied for this case."], "values": [{"quantity": "desorption energy", "definition": "The energy that it takes to break the Ga–Cl bond and carry the radical to the gas, with the surface relaxed before and after. No path between the two was calculated.", "eV": {"r²SCAN+rVV10": 4.68, "HSE06-D3(BJ)": 4.76, "rev-vdW-DF2": 4.53, "RPBE": 4.09, "ωB97M-V": 4.81}, "agreement": "The slab's 4 methods with dispersion agree on the sign, and span 0.28 eV, or 6% of r²SCAN+rVV10's value. RPBE, without dispersion, has the same sign as r²SCAN+rVV10."}], "states": {"about": "All of these are r²SCAN+rVV10's, unless a key names another method. An atom's number is its place in the cell, and a bonded neighbour is any atom within about 1.3 times the sum of the covalent radii, which at a saddle can be a mere contact. Atoms' moments are Hirshfeld's. A slab's gap and edges are those of the whole thin slab at its k-points, surface states and underside included, so they aren't the material's own. Those points omit Γ, so they can overstate even the slab's gap, and serve only to compare states. The dipole is the whole cell's, and is positive where its positive end is on top.", "each": [{"state": "the surface before", "formula": "Ga₄₈B₃N₄₈H₁₇ClF₉", "forms_relaxed_by_dft": 2, "bonded_neighbours_Å": {"Ga6": "N17 1.94, N20 1.96, N16 1.96, Cl126 2.17", "Cl126": "Ga6 2.17"}, "bader_charges_e": {"Ga6": 1.67, "Cl126": -0.63}, "gap_eV": {"r²SCAN+rVV10": 3.22, "HSE06-D3(BJ)": 4.12}, "band_edges_from_the_vacuum_eV": {"r²SCAN+rVV10": {"highest_filled": -7.43, "lowest_empty": -4.21}, "HSE06-D3(BJ)": {"highest_filled": -7.97, "lowest_empty": -3.85}}, "dipole_e_Å": 0.46, "positions_Å": "Ga6 3.65 3.18 16.42; N16 4.61 1.60 15.77; N17 1.82 3.18 15.77; N20 4.61 4.75 15.76; Cl126 3.67 3.18 18.59"}, {"state": "the surface after", "formula": "Ga₄₈B₃N₄₈H₁₇F₉", "forms_relaxed_by_dft": 2, "bonded_neighbours_Å": {"Ga6": "N17 1.97, N20 2.00, N16 2.00"}, "bader_charges_e": {"Ga6": 1.12}, "moments_muB": {"cell": 1.0, "Ga6": 0.57}, "gap_eV": {"r²SCAN+rVV10": 1.25, "HSE06-D3(BJ)": 1.78}, "band_edges_from_the_vacuum_eV": {"r²SCAN+rVV10": {"highest_filled": -5.27, "lowest_empty": -4.01}, "HSE06-D3(BJ)": {"highest_filled": -5.46, "lowest_empty": -3.68}}, "dipole_e_Å": 0.66, "positions_Å": "Ga6 3.64 3.18 16.52; N16 4.61 1.60 15.76; N17 1.82 3.18 15.76; N20 4.61 4.75 15.76"}, {"state": "Cl in the gas", "formula": "Cl", "bonded_neighbours_Å": {"Cl1": "none"}, "bader_charges_e": {"Cl1": 0.0}, "moments_muB": {"molecule": 1.0, "Cl1": 1.0}}]}, "run_times": ["relaxations with the learned potential PET-MAD and D3(BJ), 2 runs (125 to 126 atoms): 16 to 23 s each on 8 vCPUs (AMD EPYC, Intel Xeon).", "r²SCAN+rVV10 relaxation in our DFT code, with the learned potential PET-MAD choosing the steps, 4 runs (125 to 126 atoms): 116 to 686 s each on 16 vCPUs (AMD EPYC, Intel Xeon).", "r²SCAN+rVV10 single point in our DFT code, with a search for lower electronic states, 4 runs (125 to 126 atoms): 142 to 326 s each on 16 vCPUs (AMD EPYC).", "rev-vdW-DF2 single point in our DFT code, with a search for lower electronic states, 2 runs (125 to 126 atoms): 115 to 185 s each on 16 vCPUs (AMD EPYC, Intel Xeon).", "RPBE single point in our DFT code, with a search for lower electronic states, 2 runs (125 to 126 atoms): 175 to 205 s each on 16 vCPUs (AMD EPYC, AMD EPYC 9755).", "HSE06-D3(BJ) single point in our DFT code, with a search for lower electronic states (126 atoms): 2,671 s on 16 vCPUs (Intel Xeon).", "ωB97M-V single point in our DFT code, with a search for lower electronic states (126 atoms): 6,039 s on 16 vCPUs (AMD EPYC 9755).", "HSE06-D3(BJ) single point in our DFT code, with a search for lower electronic states (125 atoms): 25 s on one H200.", "ωB97M-V single point in our DFT code, with a search for lower electronic states (125 atoms): 74 s on one H200.", "r²SCAN+rVV10 relaxation of a molecule in our DFT code, with the learned potential PET-MAD choosing the steps (1 atoms): 111 s on 8 vCPUs (AMD EPYC).", "r²SCAN+rVV10 single point of a molecule in our DFT code, with a search for lower electronic states (1 atoms): 141 s on 8 vCPUs (AMD EPYC).", "rev-vdW-DF2 single point of a molecule in our DFT code, with a search for lower electronic states (1 atoms): 153 s on 8 vCPUs (AMD EPYC).", "RPBE single point of a molecule in our DFT code, with a search for lower electronic states (1 atoms): 48 s on 8 vCPUs (AMD EPYC).", "HSE06-D3(BJ) single point of a molecule in our DFT code, with a search for lower electronic states (1 atoms): 50 s on 8 vCPUs (AMD EPYC).", "ωB97M-V single point of a molecule in our DFT code, with a search for lower electronic states (1 atoms): 233 s on 8 vCPUs (AMD EPYC)."]}